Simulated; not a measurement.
{"formula": "Ti2PS10", "space_group": "P2_12_12", "property": "refractive index and optical absorption", "method": {"name": "r²SCAN+rVV10 by independent particles, moved to HSE06's gap, without excitons, local fields, phonons or spin–orbit coupling", "program": "dft", "known_error": "In our tests on 54 crystals with direct gaps over 1.2 eV, it missed the refractive index measured below the gap by 3% on average, while Abbe numbers were about a quarter too high, and absorption near the edge was often only half the measured."}, "notes": ["Local fields would lower the index and the absorption most for light polarised perpendicular to its layers. In our tests on four layered semiconductors, that index less the one within the layers was 0.2 to 0.6 too high, so a large birefringence may be half the real one, and a small one many times too small or of the wrong sign.", "The onsets share the error of HSE06's gap. In our tests on 150 semiconductors to which it gave 1 to 4 eV, HSE06 missed the measured gap by 0.3 eV on average, and was up to about 1 eV too narrow in ionic ones.", "Coordinates of k are in the reciprocal axes of the conventional cell."], "caution": "The crystal's structure or ground state is in some doubt; see the notes after the results.", "values": {"refractive_index_at_long_wavelengths": 2.46, "electronic_permittivity": 6.03, "refractive_index_at_589_nm": 2.72, "refractive_index_at_589_nm_by_polarisation": {"along a": 2.92, "along b": 2.65, "along c": 2.58}, "birefringence_at_long_wavelengths": 0.195, "birefringence_at_589_nm": 0.339, "abbe_number": null, "onset_of_direct_absorption_at_1_per_μm_eV": 1.92, "onset_above_band_gap_eV": 0.2, "onset_of_direct_absorption_at_10_per_μm_eV": 3.21, "direct_absorption_at_589_nm_per_μm": 4.2, "efficiency_of_an_ideal_solar_cell_0.5_μm_thick_by_direct_absorption_percent": 21.6}, "structure": {"cell": {"a": 13.092, "b": 13.19, "c": 7.198}, "sites": [["Ti", "4c", 0.0727, 0.2384, 0.4281], ["Ti", "4c", 0.201, 0.7521, 0.4262], ["P", "4c", 0.0593, 0.6595, 0.1102], ["S", "4c", 0.0603, 0.6212, 0.389], ["S", "4c", 0.0661, 0.8205, 0.6437], ["S", "4c", 0.0686, 0.8828, 0.3829], ["S", "4c", 0.072, 0.5323, 0.9334], ["S", "4c", 0.0688, 0.2605, 0.0719], ["S", "4c", 0.1456, 0.3515, 0.6677], ["S", "4c", 0.1708, 0.1114, 0.5986], ["S", "4c", 0.1925, 0.731, 0.0677], ["S", "4c", 0.1982, 0.3789, 0.405], ["S", "4c", 0.2265, 0.1361, 0.3365]], "relaxed_in": "r²SCAN+rVV10", "starting_structure": "a guess, made by putting other elements into another crystal's structure, and relaxing or resizing it with learned potentials"}, "ground_state": {"method": "r²SCAN+rVV10", "program": "dft", "energy_above_hull_meV_per_atom": 8, "magnetic_order": "none"}, "notes_on_the_results": {"notes": ["Every transition is moved up by 0.80 eV, which makes the least direct gap 1.78 eV, as in HSE06. The band gap in HSE06 is 1.72 eV, and without phonons nothing is absorbed between the two.", "The transition across r²SCAN+rVV10's least direct gap, at the zone-boundary point k = (0, 0, 0.5), is forbidden or nearly so: its Kane energy 2|p|²/m is under 0.01 eV. The first transition at that point whose mean Kane energy is 1 eV or more lies 2.30 eV higher.", "Some polarisation reaches 1 per μm at 1.91 eV, and at 2.08 eV all of them do, a spread of 0.17 eV. By axis, it is first reached at 1.91 eV along a, 1.92 eV along b and 2.08 eV along c.", "Up to 9 eV, the mean ε₂, smoothed by 0.1 eV, has peaks of 1.0 at 2.2 eV and 8.9 at 5.0 eV.", "Light of 589 nm lies above the direct gap, so the index there is the real part of a complex one, which we haven't tested and which can change fast with the wavelength. The mean index doesn't rise from 656 nm to 486, where it is 2.72 and 2.63, so it has no Abbe number.", "Sunlight (AM1.5G) offers 21.8 mA/cm² above the band gap of 1.72 eV, of which a film 500 nm thick on a mirror, with no reflection at its front, absorbs 16.5 by direct transitions. With only the radiative loss of a perfect absorber with that gap, a film's efficiency would be 21.6%.", "The remaining notes are on the crystal's structure and ground state.", "At its size, the gap in r²SCAN+rVV10 is typically 20 to 40% too narrow, by our tests, and can be under half the real one."]}, "run_times": {"this_property": ["HSE06 single point with band energies (52 atoms, 4 k-points, bands at 6 k-points): 49 s on 32 vCPUs (AMD EPYC).", "r²SCAN+rVV10 single point with independent-particle optics (52 atoms, 45 k-points, 445 bands, k·p interpolation between the k-points): 2.6 min on 16 vCPUs (AMD EPYC).", "r²SCAN+rVV10 single point with independent-particle optics (52 atoms, 45 k-points, 1 k-point for the optics, 115 empty bands): 2.0 min on 16 vCPUs (AMD EPYC).", "Together these used 1.7 vCPU-hours."]}}